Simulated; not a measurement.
{"material": "amorphous SiO₂/largely crystalline HfO₂ with an oxide layer of 75% Ta and 25% Al", "family": "dipole layers between amorphous silica and largely crystalline hafnia", "design": {"dopant": "Al", "codopant": "Ta", "share": 75}, "added_cations_1e14_per_cm2": {"Al": 1.81, "Ta": 5.44}, "method": "Learned potentials made this structure. NEP89 quenched the two films, and PET-MAD relaxed them, and then, with every mass set to 25 u, melted the middle of the stack at 5000 K, held it at 3200 K for 4.5 ps, cooled it to 1400 K in 9 ps and then to 100 K, and relaxed it. r²SCAN at 500 eV (PAW, Γ point, dipole correction) then relaxed it for up to 12 steps, towards 0.12 eV/Å. Atoms tagged 0 stayed where the potentials put them, and those tagged 2 moved as one body. The undoped stacks' and crystalline oxides' values were calculated beforehand in the DFT code, with the same PAW files. A threshold shift is the vacuum step of a blank, which is the same stack with a layer of HfO₂, less this stack's.", "check_against_measurements": "This method missed its check: for six elements, differences between mean shifts were 0.32 V off, where 0.25 was allowed and predicting no change gives 0.44. That supports a large change's direction, and not its size. The other quantities are unchecked. Measured with Al alone, in other stacks: +40 mV for each 10¹⁴/cm² (Suarez-Segovia et al., IEEE Electron Device Letters), and +0.12 V for 0.56 nm of its oxide (Zheng et al., IEEE Transactions on Electron Devices, 2022).", "limits": "There is no silicon channel, gate metal or fixed charge, and the layer was put at the interface by hand. The potentials have no explicit long-range electrostatics. PET-MAD's energies favour large dipoles more than r²SCAN's do, so it probably exaggerates differences between layers. The slab's free faces can set its gap. The melt's height is fixed by an assumed volume for each oxide, which the added thickness mostly repeats.", "note": "This is one small glass. Its step scatters from glass to glass by 0.6 to 1.2 V, depending on the layer, so only the mean of many is a prediction. A state's shares are as the DFT code divides it among the atoms, and another division would give other shares.", "zero_of_the_shifts": "The blank only adds HfO₂ to HfO₂, which should shift nothing, yet its vacuum step lies 0.26 ± 0.05 V from that of the stack with no layer, for an unknown cause. So the zero of these shifts is unsure by about that much, and those from the blank were mostly more negative than the measured ones.", "threshold_shift_of_all_cells_V": {"mean": 0.017, "standard_error": 0.079, "cells": 126, "mean_from_the_stack_with_no_layer": 0.278}, "r2SCAN": {"vacuum_step_hafnia_less_silica_eV": -3.002, "slab_gap_eV": 3.35, "highest_filled_state_shares": {"O": 0.95, "Si": 0.03, "Hf": 0.0, "Ta": 0.01, "Al": 0.01}, "lowest_empty_state_shares": {"O": 0.35, "Si": 0.0, "Hf": 0.15, "Ta": 0.49, "Al": 0.0}, "threshold_shift_V": 1.912, "largest_force_left_eV_per_angstrom": 0.069, "dopants": {"Al": {"effective_coordination_number": 3.95, "oxygen_bond_angstrom": 1.757, "share_of_its_oxygens_on_Si": 0.38, "share_of_its_oxygens_on_Hf": 0.25}, "Ta": {"effective_coordination_number": 4.75, "oxygen_bond_angstrom": 1.921, "share_of_its_oxygens_on_Si": 0.27, "share_of_its_oxygens_on_Hf": 0.5}}, "Si_O_Si_bridges": 43, "oxygens_on_one_Si": 10, "O_O_bonds": 0}, "structure_from_the_learned_potentials": {"cell_angstrom": [10.5, 10.5, 30.0], "elements": "O O O Si O O Si Si O O O O O O Si O O Si Si O O O Si O O Si Si Si Si O O O Si Si O O O O O O O O O Si O Si O O O O O O Si Si Si O Si O Si O Si O O Si O Si Si O O O O O O O Hf Hf O O O Hf O O O Hf O Hf Hf O O O O Hf O Hf O O Hf O Hf O Hf O O Hf O Hf O O O O O O Hf O O O O Hf Hf Hf O O O O O Hf O Hf O O O Hf Hf Hf O O Hf O Hf O O O O O O O Ta Ta O Al Ta O O O O O O O O Ta O O O Al O O O O Ta Ta", "tags": "01010100010011000111100111110000001010000111001100110011100000001111001121211112211112222111111121111222212212222111221122211112121121122122112111111111111111111111111111", "positions_angstrom": [[1.491, 1.993, 9.083], [2.848, 4.072, 10.607], [9.067, 2.102, 5.577], [4.304, 10.449, 14.439], [9.126, 8.83, 7.735], [3.398, 5.673, 12.57], [10.117, 4.784, 8.459], [3.852, 3.66, 6.746], [1.049, 8.034, 7.802], [5.341, 8.781, 9.786], [8.272, 7.332, 5.734], [5.706, 0.946, 8.304], [7.299, 1.974, 10.198], [0.376, 10.12, 9.373], [5.2, 6.271, 7.361], [8.322, 10.027, 5.54], [3.523, 3.583, 8.306], [0.671, 1.012, 10.174], [3.784, 4.2, 11.962], [1.251, 6.224, 11.21], [7.522, 7.414, 10.52], [2.605, 4.09, 5.834], [10.39, 8.672, 8.737], [1.612, 0.892, 11.53], [9.346, 6.235, 12.039], [8.366, 2.007, 11.453], [6.696, 8.793, 10.55], [0.044, 5.215, 11.554], [1.323, 4.971, 6.208], [8.034, 4.657, 5.931], [4.728, 7.453, 6.355], [4.507, 6.543, 8.808], [7.152, 0.854, 9.055], [3.943, 8.838, 6.651], [3.185, 7.778, 10.791], [4.949, 4.838, 6.656], [10.122, 4.626, 10.07], [9.481, 3.463, 7.755], [6.614, 1.457, 5.858], [8.233, 0.871, 7.836], [0.058, 4.29, 5.469], [7.514, 9.988, 9.856], [5.382, 4.22, 11.906], [4.042, 7.949, 9.447], [1.112, 4.947, 7.836], [1.286, 8.006, 6.189], [9.8, 1.666, 10.747], [3.748, 1.713, 10.452], [4.82, 10.1, 6.224], [6.773, 6.34, 7.622], [0.439, 4.307, 12.809], [10.036, 7.768, 10.003], [9.26, 3.594, 6.138], [5.319, 1.043, 6.714], [2.878, 2.816, 9.563], [2.855, 5.389, 18.368], [3.108, 1.423, 11.955], [9.29, 6.03, 7.819], [9.034, 8.709, 6.11], [0.013, 8.662, 5.461], [8.076, 6.075, 6.738], [2.578, 8.879, 5.8], [1.52, 6.485, 5.711], [8.101, 0.973, 6.213], [6.261, 9.087, 12.092], [2.497, 6.868, 11.954], [8.99, 7.579, 11.215], [2.046, 7.798, 13.222], [3.565, 8.89, 8.23], [4.25, 2.17, 6.318], [1.257, 10.358, 17.188], [8.171, 3.419, 12.168], [6.867, 5.382, 23.833], [4.791, 6.896, 16.512], [4.155, 5.619, 23.933], [4.486, 8.968, 20.272], [2.087, 5.371, 15.103], [8.922, 1.483, 15.976], [2.009, 7.394, 16.831], [4.271, 1.716, 23.972], [8.179, 0.267, 23.975], [0.013, 7.474, 20.333], [7.776, 1.63, 19.017], [8.846, 8.472, 20.171], [2.463, 3.982, 20.63], [6.936, 7.309, 23.146], [1.373, 3.575, 22.364], [5.233, 7.332, 24.366], [10.453, 3.499, 23.952], [9.32, 10.061, 19.244], [1.252, 0.486, 20.238], [9.039, 3.356, 16.696], [8.007, 8.366, 14.609], [0.305, 0.994, 15.875], [8.383, 1.25, 21.577], [5.05, 7.196, 19.692], [9.529, 9.089, 23.768], [3.346, 9.573, 21.812], [4.177, 5.214, 20.115], [8.512, 4.325, 18.47], [9.726, 1.427, 19.96], [7.995, 8.067, 24.539], [8.282, 6.192, 22.002], [9.145, 5.119, 23.526], [5.662, 1.966, 22.539], [2.418, 0.374, 18.619], [2.685, 2.125, 22.89], [4.865, 5.406, 22.118], [10.411, 2.348, 18.03], [2.301, 5.031, 23.37], [2.95, 0.008, 24.132], [8.454, 9.022, 22.057], [6.357, 3.887, 22.384], [4.471, 10.484, 18.918], [10.369, 3.435, 20.291], [2.522, 6.619, 20.821], [10.228, 6.779, 24.012], [4.144, 8.946, 23.602], [6.357, 6.974, 17.884], [1.375, 3.678, 18.918], [4.602, 3.666, 24.447], [5.463, 0.026, 24.092], [7.99, 3.306, 23.431], [7.403, 5.577, 13.856], [0.051, 5.225, 21.968], [9.227, 5.273, 20.138], [2.688, 8.817, 19.252], [9.356, 1.811, 23.309], [7.937, 6.918, 19.344], [0.177, 0.361, 23.92], [5.625, 5.149, 18.51], [6.699, 3.482, 18.93], [6.799, 0.126, 22.466], [1.628, 7.112, 19.059], [0.342, 5.492, 18.747], [2.848, 7.359, 23.828], [1.658, 0.229, 22.399], [2.655, 2.303, 18.319], [1.265, 6.836, 22.621], [5.77, 8.78, 22.199], [0.324, 1.777, 21.937], [5.247, 3.547, 20.438], [0.807, 8.805, 22.735], [6.403, 10.182, 20.385], [0.591, 9.942, 14.619], [3.235, 2.854, 12.777], [7.487, 9.702, 13.34], [3.259, 5.844, 16.482], [8.054, 0.871, 12.636], [6.786, 4.146, 12.946], [1.514, 8.364, 14.934], [5.913, 10.131, 14.403], [4.261, 1.259, 15.439], [10.433, 7.287, 14.925], [6.135, 3.079, 14.253], [4.193, 4.14, 16.207], [3.291, 9.324, 15.039], [7.644, 4.043, 20.789], [7.033, 3.475, 16.704], [8.57, 6.557, 14.912], [7.776, 6.501, 16.582], [0.842, 2.791, 15.371], [5.619, 1.863, 17.749], [0.726, 4.336, 14.527], [3.817, 0.334, 12.917], [9.656, 4.792, 15.388], [6.638, 9.099, 17.855], [8.884, 8.84, 12.203], [6.398, 0.307, 18.566], [5.372, 2.763, 15.867]]}, "structure_after_r2SCAN": {"cell_angstrom": [10.5, 10.5, 30.0], "elements": "O O O Si O O Si Si O O O O O O Si O O Si Si O O O Si O O Si Si Si Si O O O Si Si O O O O O O O O O Si O Si O O O O O O Si Si Si O Si O Si O Si O O Si O Si Si O O O O O O O Hf Hf O O O Hf O O O Hf O Hf Hf O O O O Hf O Hf O O Hf O Hf O Hf O O Hf O Hf O O O O O O Hf O O O O Hf Hf Hf O O O O O Hf O Hf O O O Hf Hf Hf O O Hf O Hf O O O O O O O Ta Ta O Al Ta O O O O O O O O Ta O O O Al O O O O Ta Ta", "tags": "01010100010011000111100111110000001010000111001100110011100000001111001121211112211112222111111121111222212212222111221122211112121121122122112111111111111111111111111111", "positions_angstrom": [[1.491, 1.993, 9.083], [2.761, 4.021, 10.578], [9.067, 2.102, 5.577], [4.305, 10.375, 14.261], [9.126, 8.83, 7.735], [3.448, 5.615, 12.503], [10.117, 4.784, 8.459], [3.852, 3.66, 6.746], [1.049, 8.034, 7.802], [5.368, 8.741, 9.832], [8.272, 7.332, 5.734], [5.706, 0.946, 8.304], [7.308, 1.994, 10.17], [0.379, 10.111, 9.368], [5.2, 6.271, 7.361], [8.322, 10.027, 5.54], [3.523, 3.583, 8.306], [0.687, 1.001, 10.145], [3.791, 4.152, 11.843], [1.295, 6.218, 11.158], [7.563, 7.439, 10.638], [2.605, 4.09, 5.834], [10.39, 8.672, 8.737], [1.651, 0.868, 11.48], [9.47, 6.326, 12.146], [8.413, 2.056, 11.378], [6.721, 8.814, 10.59], [0.07, 5.239, 11.485], [1.323, 4.971, 6.208], [8.034, 4.657, 5.931], [4.728, 7.453, 6.355], [4.507, 6.543, 8.808], [7.152, 0.854, 9.055], [3.943, 8.838, 6.651], [3.209, 7.788, 10.793], [4.949, 4.838, 6.656], [10.047, 4.691, 10.055], [9.481, 3.463, 7.755], [6.614, 1.457, 5.858], [8.233, 0.871, 7.836], [0.058, 4.29, 5.469], [7.523, 9.991, 9.855], [5.369, 4.217, 11.607], [4.057, 7.951, 9.44], [1.112, 4.947, 7.836], [1.286, 8.006, 6.189], [9.837, 1.69, 10.699], [3.783, 1.69, 10.354], [4.82, 10.1, 6.224], [6.773, 6.34, 7.622], [0.474, 4.16, 12.572], [10.056, 7.771, 10.018], [9.26, 3.594, 6.138], [5.319, 1.043, 6.714], [2.868, 2.792, 9.519], [2.929, 5.093, 17.918], [3.169, 1.364, 11.846], [9.29, 6.03, 7.819], [9.034, 8.709, 6.11], [0.013, 8.662, 5.461], [8.076, 6.075, 6.738], [2.578, 8.879, 5.8], [1.52, 6.485, 5.711], [8.101, 0.973, 6.213], [6.34, 9.191, 12.134], [2.547, 6.832, 11.919], [9.051, 7.651, 11.262], [2.107, 7.687, 13.228], [3.565, 8.89, 8.23], [4.25, 2.17, 6.318], [1.227, 9.788, 16.653], [8.234, 3.5, 12.032], [6.935, 5.065, 23.332], [4.86, 6.722, 16.085], [4.222, 5.302, 23.432], [4.533, 8.692, 19.776], [2.045, 5.096, 14.851], [8.861, 1.158, 15.531], [2.089, 7.163, 16.554], [4.339, 1.399, 23.471], [8.246, -0.05, 23.474], [0.037, 7.139, 19.856], [7.819, 1.308, 18.557], [8.888, 8.157, 19.657], [2.542, 3.615, 20.096], [7.004, 6.992, 22.645], [1.44, 3.258, 21.863], [5.301, 7.015, 23.865], [10.52, 3.182, 23.451], [9.437, 9.736, 18.766], [1.348, 0.185, 19.714], [9.051, 3.134, 16.183], [7.98, 8.324, 14.512], [0.255, 0.792, 15.597], [8.44, 0.931, 21.093], [5.079, 6.905, 19.261], [9.597, 8.772, 23.267], [3.414, 9.274, 21.326], [4.247, 4.894, 19.636], [8.608, 3.989, 17.984], [9.784, 1.109, 19.465], [8.063, 7.75, 24.038], [8.35, 5.875, 21.501], [9.213, 4.802, 23.026], [5.73, 1.648, 22.038], [2.441, -0.038, 18.057], [2.753, 1.808, 22.39], [4.933, 5.089, 21.617], [10.398, 1.926, 17.574], [2.368, 4.714, 22.869], [3.017, -0.309, 23.631], [8.522, 8.706, 21.556], [6.424, 3.57, 21.884], [4.475, 10.143, 18.328], [10.459, 3.105, 19.786], [2.567, 6.26, 20.371], [10.296, 6.462, 23.511], [4.212, 8.629, 23.101], [6.38, 6.714, 17.438], [1.436, 3.338, 18.412], [4.67, 3.349, 23.946], [5.53, -0.29, 23.592], [8.058, 2.989, 22.93], [7.282, 5.611, 13.562], [0.112, 4.898, 21.466], [9.294, 4.972, 19.641], [2.716, 8.5, 18.856], [9.424, 1.494, 22.808], [7.992, 6.575, 18.898], [0.245, 0.044, 23.419], [5.703, 4.867, 18.075], [6.768, 3.193, 18.448], [6.866, -0.191, 21.966], [1.668, 6.785, 18.614], [0.414, 5.153, 18.255], [2.916, 7.042, 23.327], [1.726, -0.088, 21.898], [2.573, 1.89, 17.68], [1.332, 6.519, 22.12], [5.837, 8.463, 21.698], [0.392, 1.458, 21.436], [5.318, 3.222, 19.962], [0.874, 8.488, 22.234], [6.33, 10.014, 19.923], [0.612, 9.95, 14.185], [3.331, 2.785, 12.69], [7.573, 9.813, 13.358], [3.314, 5.662, 16.069], [8.103, 0.956, 12.577], [6.754, 4.168, 12.654], [1.482, 8.425, 14.849], [5.953, 10.266, 14.42], [4.032, 1.236, 15.133], [10.434, 7.32, 14.846], [6.101, 2.959, 13.826], [4.29, 4.001, 15.822], [3.374, 9.235, 14.916], [7.724, 3.734, 20.299], [7.072, 3.212, 16.247], [8.582, 6.497, 14.559], [7.836, 6.252, 16.228], [0.596, 2.678, 15.162], [5.643, 1.627, 17.303], [0.673, 4.188, 14.263], [3.894, 0.205, 12.712], [9.593, 4.7, 14.979], [6.77, 8.797, 17.519], [8.962, 8.941, 12.212], [6.416, 0.049, 18.081], [5.36, 2.573, 15.426]]}, "run_times": ["melt and quench of 2 cells with the learned potential PET-MAD, 64 runs (170 atoms): 2,696 to 5,265 s each on 4 vCPUs (AMD EPYC, Intel Xeon).", "r²SCAN relaxation, 128 runs (170 atoms): 122 to 1,030 s each on 16 vCPUs (AMD EPYC, Intel Xeon).", "HSE06 single point, 4 runs (170 atoms): 577 to 1,175 s each on 16 vCPUs (Intel Xeon)."]}